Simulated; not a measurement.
{"property": "capture of carriers at a defect's level", "host": "β-Ga₂O₃", "formula": "Ga2O3", "space_group": "C2/m", "defect": "Be on a site of Ga next to Zn on a site of Ga", "symbol": "Be_Ga–Zn_Ga", "level": "(-1/-2)", "lies_on": "site 1 of Ga's 2 kinds (4 O at a mean 1.84 Å in the crystal) and site 2 of Ga's 2 kinds (6 O at a mean 2.00 Å in the crystal)", "series": ["Capture at the levels of Be_Ga–Zn_Ga in β-Ga₂O₃", "Capture at the (-1/-2) level of Be_Ga in β-Ga₂O₃, alone and with a neighbouring defect", "Capture at the (-1/-2) level of Zn_Ga in β-Ga₂O₃, alone and with a neighbouring defect"], "method": "Every value is calculated by DFT, and not measured, in our plane-wave PAW DFT code. Each is under its method's name: the screened hybrid HSE06; DD-r²SCAN, which is r²SCAN with a share of 1/ε∞ = 0.265 of unscreened exact exchange; the middle-range hybrid HISS; or plain r²SCAN, whose gap is too narrow. The cell has 170 sites, on r²SCAN's lattice, with one mean-value k-point and smooth cutoffs centred on 510 eV (HSE06 and HISS) and 540 eV (DD-r²SCAN and r²SCAN). Each charge's start came from a search of many sites, shapes and spins in r²SCAN and HSE06, on an earlier build. HSE06 relaxed those starts. To find two states that a downhill path joins, one charge's structure is then given the other charge and relaxed. Each method relaxed both states at those spins, and followed each along the line through the minima, with closed shells kept unpolarised. Lower electronic states were searched for at both minima's structures, and not at the other points. The points take a looser SCF tolerance than the default, which moved a test's energy by under 0.2 meV. Where the carrier leaves its orbital on the defect, the difference of the two curves is extended as a straight line. Levels have Kumagai and Oba's correction (Phys. Rev. B 89, 195205), and count from that method's own band edges. The ions beyond the cell are added, as a second vibration that a point charge displaces, to the relaxation energies, Huang–Rhys factors, light, barriers and cross-sections. Cross-sections follow Alkauskas, Yan and Van de Walle (Phys. Rev. B 90, 075202), on each method's anharmonic curves. All take HSE06's electron–phonon coupling with the bands within 26 meV of the edge, uncorrected for the cell's charge, and a point charge's Sommerfeld factor at HSE06's harmonic mean mass. That analysis is by our own code. There is no spin–orbit coupling, dispersion term, vibrational entropy or narrowing of the gap by vibrations.", "lab_check": {"result": "This kind missed most of the marks that were set before it was compared with measurements. Only its levels passed. The figures are HSE06's, mostly for Si, Ge and GaN, and no gate oxide or silicon nitride was checked.", "levels": "Passed in HSE06 and DD-r²SCAN, and missed in the other two. 55 of 57 were found, and missed by 0.13 eV on average (10% of the gap), and by up to 0.67. DD-r²SCAN's missed by 0.13, HISS's by 0.18 and r²SCAN's by 0.28. Differences within a host missed by 0.14 eV, which is 90% of their mean size, though those over 0.2 eV had the right sign in 93% of pairs. The only three in oxides (Ga₂O₃ and ZnO) were all about 0.4 eV too shallow (34 to 71% of their depth). HSE06's gaps of GaN and AlN are 8% too narrow, and the other hybrids' 5 to 16% too wide. Oxides' gaps may be further off.", "relaxation_energies": "Missed. 20 were too large by 0.17 eV on average (53% of the measured mean), as an offset and not a factor, and the other hybrids' were larger still. In GaN about 0.07 eV of that comes from how the measured ones are defined. Changes within a host were good to 28%, and those over 0.1 eV had the right sign in 96% of pairs. Ten phonon energies were 37% too low, largely as they leave out the ions beyond the cell.", "light": "Missed. All 16 energies were too low, by 0.45 eV on average (17%; DD-r²SCAN's missed by 12% and HISS's by 11%) and by up to 1.3 in ZnO, though changes over 0.2 eV within a host all had the right sign. Ten widths in GaN were within 11% on average, but their order was unreliable.", "cross_sections": "Missed badly. 30 of 44 got a value. The 16 that release under three times their relaxation energy were off by a median factor of 10, and by up to 10⁵. The other 14 were off by a median factor of about 6,000, and by up to 10¹⁰ or more, nearly all too low, as were all 7 at attractive centres.", "barriers": "Missed. The cross-sections' own had a value for only 11, which missed by 0.02 eV on average, or as much as their size. Of the 16 classical barriers on the curves, 8 were under 0.1 eV, and the rest were 0.12 to 2.3 eV. So a high barrier or a small cross-section here doesn't show that the real capture is slow."}, "known_error": "A random sample, of 69 levels of 25 defects, was repeated in HSE06 in a cell about twice as large, at one k-point. In gaps over 2 eV the levels moved by 0.3% of the gap on average, the relaxation energies by 1.5% of their mean and the barriers by 5% of theirs. In narrower gaps those were 1.3%, 7% and 27%, the last mostly in a few cases. Cross-sections typically moved under twofold, but at worst by over 10⁵ (in Ge). By the later, fuller set of those repeats, about one in nine distances between the minima, and one in seven Huang–Rhys factors, moved by 10% or more. Searching 26 crossings in all coordinates changed their barriers by about 20% of their mean, and lowered 5 by over 0.1 eV. In a small cell, VASP's HSE06 repeated 172 sums of the two relaxation energies to 0.3% of their mean in the wider gaps, and to 0.5% in the narrower. In one more it ended in another electronic state, and was 55% higher. A barrier that rests on an extended curve is rough. Searching 61 defects again, with three times the random moves, found a lower state at 7 of their 183 stable charges (4%).", "definitions": "Q is the mass-weighted distance along the straight line from the higher charge's minimum (x = 0) to the lower's (x = 1). A charge's relaxation energy is its energy at the other's structure above its own minimum. Its phonon energy is from the cell's curvature along Q about that minimum, and its Huang–Rhys factor counts the phonons in its relaxation. A barrier on the curves is the least classical energy at which the two states meet, with the carrier at its band's edge. Tunnelling or a crossing off the line can make a real activation energy far lower, and a repulsive centre's field adds to it. Marcus's is (released − λ)²/4λ, for the mean relaxation energy λ, where the two are within twofold. A capture is inverted if it releases more than the final charge's relaxation energy. Light's energies are vertical ones, between the level and that band's edge. They're given where they lie in the gap and both charges keep the carrier on the defect, and don't show that it glows. A width is at half height, for a Gaussian. It takes one vibration along the line for all those in the cell, and so is narrower than they would give wherever soft and stiff ones both take part. A cross-section is for direct capture by many phonons alone, into one final structure, and is the coefficient over √(3kT/m), with the density-of-states mass. It leaves out capture through excited or hydrogen-like states, other vibrations, Auger capture and light, so a real one can be far larger. The carrier is taken to be in its band, though many oxides trap holes by themselves. A host's atom between the sites, with an empty site beside it, has sometimes just swung aside by about 1 Å, with its bonds whole. A small v is a vacancy.", "notes_with_values_in_HSE06_unless_they_name_another_method": ["In this host HSE06 traps a hole with no defect, about 0.24 eV from its band's edge. So a defect binds one only by as much as its level is deeper than that.", "Some of these results are doubtful; see the notes after them."], "band_gap_eV": {"HSE06": 4.21, "DD-r²SCAN": 5.54, "HISS": 5.39, "r²SCAN": 3.02}, "level_above_valence_band_eV": {"HSE06": 1.86, "DD-r²SCAN": 2.69, "HISS": 2.52, "r²SCAN": 1.04}, "distance_between_the_minima_u½Å": {"HSE06": 2.7, "DD-r²SCAN": 2.79, "HISS": 2.92, "r²SCAN": 2.3}, "longest_move_of_an_atom_Å": {"HSE06": 0.26, "DD-r²SCAN": 0.29, "HISS": 0.29, "r²SCAN": 0.21}, "part_of_each_relaxation_energy_from_ions_beyond_the_cell_eV": 0.3, "states": [{"charge": -1, "net_spin_μB": 1, "structure_in_HSE06": "One Be lies on a 4-fold site of Ga, with 4 O at 1.62 to 1.81 Å. One Zn lies on a 6-fold site of Ga, with 6 O at 1.99 to 2.19 Å. Those two atoms are 3.51 Å apart.", "relaxation_is_a_rough_one_from_an_extended_curve_in": "r²SCAN", "relaxation_energy_eV": {"HSE06": 1.27, "DD-r²SCAN": 1.53, "HISS": 1.62, "r²SCAN": 0.76}, "phonon_energy_meV": {"HSE06": 35, "DD-r²SCAN": 37, "HISS": 36, "r²SCAN": 32}, "Huang_Rhys_factor": {"HSE06": 31.0, "DD-r²SCAN": 37.0, "HISS": 40.0, "r²SCAN": 18.0}}, {"charge": -2, "net_spin_μB": 0, "structure_in_HSE06": "One Be lies on a 4-fold site of Ga, with 4 O at 1.61 to 1.87 Å. One Zn lies on a 6-fold site of Ga, with 6 O at 1.99 to 2.37 Å. Those two atoms are 3.10 Å apart.", "relaxation_energy_eV": {"HSE06": 1.52, "DD-r²SCAN": 1.64, "HISS": 1.7, "r²SCAN": 1.23}, "phonon_energy_meV": {"HSE06": 41, "DD-r²SCAN": 41, "HISS": 41, "r²SCAN": 41}, "Huang_Rhys_factor": {"HSE06": 34.0, "DD-r²SCAN": 36.0, "HISS": 38.0, "r²SCAN": 26.0}}], "electron_capture": {"reaction": "Be_Ga–Zn_Ga(-1) + e⁻ → Be_Ga–Zn_Ga(-2)", "centre": "repulsive", "energy_released_eV": {"HSE06": 2.35, "DD-r²SCAN": 2.85, "HISS": 2.87, "r²SCAN": 1.99}, "Marcus's_barrier_eV": {"HSE06": 0.16, "DD-r²SCAN": 0.25, "HISS": 0.22, "r²SCAN": 0.25}, "emitted_light_eV": {"HSE06": 0.84, "DD-r²SCAN": 1.22, "HISS": 1.17, "r²SCAN": 0.76}, "its_width_at_0_K_eV": {"HSE06": 0.61, "DD-r²SCAN": 0.62, "HISS": 0.63, "r²SCAN": 0.58}, "absorbed_light_that_frees_the_carrier_eV": {"HSE06": 3.62, "DD-r²SCAN": 4.39, "HISS": 4.49}, "direct_multiphonon_cross_section_at_300_K_cm²": {"HSE06": 2.8e-20, "DD-r²SCAN": 1.1e-21, "HISS": 2.2e-21, "r²SCAN": 3.3e-20}, "its_range_among_the_hybrids_in_decades": 1.4, "in_HSE06": {"coupling_eV_per_u½Å": 0.0017, "coupling_taken_at": "Be_Ga–Zn_Ga(-2)", "Sommerfeld_factor_at_300_K": 0.029, "coefficient_at_300_K_cm³_per_s": 6.4e-13, "cross_section_cm²": {"150 K": 4.6e-21, "450 K": 8.3e-20}, "its_activation_energy_near_300_K_eV": 0.07}}, "hole_capture": {"reaction": "Be_Ga–Zn_Ga(-2) + h⁺ → Be_Ga–Zn_Ga(-1)", "centre": "attractive", "energy_released_eV": {"HSE06": 1.86, "DD-r²SCAN": 2.69, "HISS": 2.52, "r²SCAN": 1.04}, "barrier_rests_on_an_extended_curve_in": "HSE06, DD-r²SCAN, HISS and r²SCAN", "barrier_on_the_curves_eV": {"r²SCAN": 0.03}, "Marcus's_barrier_eV": {"HSE06": 0.04, "DD-r²SCAN": 0.19, "HISS": 0.11, "r²SCAN": 0.0}, "emitted_light_eV": {"HSE06": 0.58, "DD-r²SCAN": 1.15, "HISS": 0.9}, "its_width_at_0_K_eV": {"DD-r²SCAN": 0.58, "HISS": 0.6}, "absorbed_light_that_frees_the_carrier_eV": {"HSE06": 3.37, "DD-r²SCAN": 4.32, "HISS": 4.22, "r²SCAN": 2.26}, "doubts_on_the_cross_section": "A value over 1.1e-14 cm² passes what s-wave scattering allows at 300 K, so it only shows that the capture is very fast.", "direct_multiphonon_cross_section_at_300_K_cm²": {"HSE06": 2.5e-13, "DD-r²SCAN": 3.5e-15, "HISS": 6.2e-14, "r²SCAN": 1.3e-12}, "its_range_among_the_hybrids_in_decades": 1.9, "in_HSE06": {"coupling_eV_per_u½Å": 0.041, "coupling_taken_at": "Be_Ga–Zn_Ga(-1)", "Sommerfeld_factor_at_300_K": 56.0, "coefficient_at_300_K_cm³_per_s": 1.5e-06, "cross_section_cm²": {"150 K": 3.3e-13, "450 K": 2.5e-13}, "its_activation_energy_near_300_K_eV": 0.0}}, "agreement_between_methods": {"the_level_lies": {"in the gap's lower half": "HSE06, DD-r²SCAN, HISS and r²SCAN"}, "the_lower_barrier_on_the_curves_is": {"neither, within 0.05 eV or both too high": "HSE06 and DD-r²SCAN", "the hole's": "HISS and r²SCAN"}, "the_electron's_capture_is": {"inverted": "HSE06, DD-r²SCAN, HISS and r²SCAN"}, "the_hole's_capture_is": {"inverted": "HSE06, DD-r²SCAN, HISS and r²SCAN"}, "range_of_λ_among_the_hybrids_as_percent_of_its_mean": 17}, "atoms_in_HSE06": {"orbital_that_takes_the_carrier": "By Löwdin's projections at x = 0.5 and one k-point, which can make like atoms differ, it has 79% on O4 (mostly p), and 1% on the half of the atoms that is furthest from the defect.", "bonds_and_near_distances_that_change_most_Å_from_-1_to_-2": ["Ga1–O10 2.050 → 2.266", "O4–Ga1 2.070 → 1.869", "O4–Zn1 2.189 → 1.989", "O4–Be1 1.807 → 1.608", "O3–Be1 1.678 → 1.872", "O8–Zn1 2.178 → 2.371"], "columns": "atom | place at x = 0, in Å from the defect's middle | move to x = 1, in Å | moments at x = 0 and 1, in μB | Bader charges likewise", "nearest_atoms": ["Be1 | 0.09 0.79 1.56 | 0.01 0.01 -0.26 | 0.01 0.00 | 1.76 1.76", "Zn1 | -0.09 -0.79 -1.56 | -0.04 0.09 0.17 | 0.01 0.00 | 1.40 1.39", "O1 | 0.97 2.14 1.66 | 0.01 0.01 -0.02 | 0.02 0.00 | -1.43 -1.44", "O2 | 0.94 -0.59 1.62 | 0.01 -0.01 -0.02 | 0.02 0.00 | -1.44 -1.44", "O3 | -1.24 0.77 2.59 | -0.03 0.00 -0.01 | 0.00 0.00 | -1.46 -1.41", "O4 | -0.37 0.89 -0.18 | -0.05 -0.01 -0.03 | 0.86 0.00 | -0.83 -1.47", "O5 | 1.87 -0.74 -1.24 | 0.01 -0.02 -0.04 | 0.01 0.00 | -1.33 -1.33", "O6 | -0.49 -2.35 -0.39 | -0.02 -0.02 0.01 | 0.00 0.00 | -1.34 -1.34", "O7 | -2.04 -0.73 -2.31 | 0.00 -0.02 -0.02 | 0.00 0.00 | -1.34 -1.34", "O8 | 0.05 -2.38 -3.05 | 0.00 -0.02 0.00 | 0.00 0.00 | -1.34 -1.34", "O9 | 0.06 0.87 -2.99 | -0.01 0.01 -0.01 | 0.00 0.00 | -1.34 -1.34", "Ga1 | -0.08 2.33 -1.64 | -0.03 -0.12 0.16 | 0.01 0.00 | 2.04 2.03", "O10 | 0.07 3.83 -3.02 | 0.00 0.03 0.00 | 0.00 0.00 | -1.35 -1.35"]}, "curves_in_HSE06": {"columns": "x | Q in u½Å | the cell's energy in eV above its own minimum, of Be_Ga–Zn_Ga(-1) | of Be_Ga–Zn_Ga(-2). Brackets mark a point that the curve leaves out, as one charge's electrons are changing their state there or before it, and a dash one that wasn't obtained.", "points": ["-1.48 | -4.00 | 2.627 | 6.628", "-1.11 | -3.00 | 1.417 | 4.896", "-0.74 | -2.00 | 0.609 | 3.416", "-0.36 | -0.98 | 0.144 | 2.174", "0.00 | 0.00 | 0.000 | 1.219", "0.25 | 0.67 | 0.067 | 0.710", "0.50 | 1.35 | 0.263 | 0.328", "0.75 | 2.02 | 0.578 | 0.085", "1.00 | 2.70 | 0.975 | 0.000", "1.32 | 3.57 | (1.424) | 0.159", "1.62 | 4.37 | – | 0.622", "1.91 | 5.16 | – | 1.425", "2.20 | 5.93 | – | 2.629"]}, "host_crystal": {"primitive_cell_Å": ["0.0000 3.0398 0.0000", "-1.3888 0.0000 5.6410", "6.1283 -1.5199 0.0022"], "supercell_matrix": [[-2, -2, -1], [-4, 1, 0], [1, -1, -2]], "nearest_image_Å": 12.6, "means_over_directions_in_r²SCAN": {"optical_permittivity": 3.78, "static_permittivity": 11.0, "mean_longitudinal_optical_phonon_meV": 80}, "masses_of_one_band_and_valley_in_HSE06": {"electron": {"density_of_states": 0.27, "harmonic_mean": 0.27}, "hole": {"density_of_states": 3.7, "harmonic_mean": 3.6}}}, "notes_on_the_results": {"notes_with_values_in_HSE06_unless_they_name_another_method": ["This Be_Ga–Zn_Ga(-2) lies 0.03 eV above the lowest that was found at that charge. The level between the two charges' lowest states is at 1.82 eV from the valence band's edge.", "In the search for starts this pair at -2 lay above its separated parts at every Fermi level, so there it isn't bound, and would last only while they can't move."]}, "run_times": ["HSE06 relaxation and search for lower electronic states in our DFT code, 3 runs (170 atoms): 23 to 32 s each on one H100.", "HSE06 in our DFT code: both charges' relaxations, the points of both curves, and the searches for lower electronic states (170 atoms): 210 s on one H100.", "HSE06 relaxation of the perfect supercell, and band edges in the primitive cell, in our DFT code (170 atoms): 19 s on one H200.", "HSE06 electron–phonon couplings with the band edges in our DFT code (170 atoms): 163 s on one H100.", "DD-r²SCAN in our DFT code: both charges' relaxations, the points of both curves, and the searches for lower electronic states (170 atoms): 279 s on one H100.", "DD-r²SCAN relaxation of the perfect supercell, and band edges in the primitive cell, in our DFT code (170 atoms): 17 s on one H200.", "HISS in our DFT code: both charges' relaxations, the points of both curves, and the searches for lower electronic states (170 atoms): 331 s on one H100.", "HISS relaxation of the perfect supercell, and band edges in the primitive cell, in our DFT code (170 atoms): 51 s on one H200.", "r²SCAN in our DFT code: both charges' relaxations, the points of both curves, and the searches for lower electronic states (170 atoms): 1,050 s on 32 vCPUs (Intel Xeon 6975P-C).", "r²SCAN relaxation of the perfect supercell, and band edges in the primitive cell, in our DFT code (170 atoms): 20 s on 32 vCPUs (AMD EPYC)."]}